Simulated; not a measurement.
{"formula": "Ti2Mn2RhIrAl2", "space_group": "P-4m2", "property": "magnetic ground state among collinear orders", "method": {"name": "r²SCAN", "program": "dft", "known_error": "On metals of V to Ni other than oxides and halides in our tests, it told rightly whether a magnet has a net moment or is an antiferromagnet in 82 of 96, made strong magnets' net moments 14% too large on average, and gave moments to 13 of 22 that have no magnetic order. Its competing phases and elements may have used any of our builds. Put on one zero, their energies agreed within 0.13 meV per atom in nine of ten, but about one magnetic run in fifty ended in another state."}, "notes": ["The moments are spins alone, and a site's is that within a sphere whose radius is about 0.4 of its atom's shortest bond.", "A label such as Mn1 counts that element's sites, in the structure's order.", "The values with spin–orbit coupling rest on a further run, with no atom moved and the spins started along c. All the others leave it out.", "Plain r²SCAN's moments in the antiferromagnetic metals that we tested were about right where the measured ones are large, but 1 to 2 μB too high where those are about 2 μB or less. Plain r²SCAN also gives moments, small or large, to many metals that have no magnetic order."], "caution": "Some of these results are doubtful; see the notes after them.", "structure": {"cell": {"a": 4.23, "c": 6.183}, "sites": [["Ti", "2g", 0, 0.5, 0.2652], ["Mn", "1a", 0, 0, 0], ["Mn", "1c", 0.5, 0.5, 0.5], ["Rh", "1b", 0.5, 0.5, 0], ["Ir", "1d", 0, 0, 0.5], ["Al", "2g", 0, 0.5, 0.7404]], "relaxed_in": "r²SCAN", "starting_structure": "a calculated one from the Open Quantum Materials Database"}, "values": {"magnetic_order": "antiferromagnetic", "kind_of_order_is_decided_in_this_method": true, "net_moment_μB_per_formula_unit": 0.0, "site_moments_μB": {"Ti": [0.03, -0.03, 0.0], "Mn1": [3.49, -3.49], "Ir": [0.11, -0.11]}, "with_spin_orbit": {"sizes_of_spin_moments_μB": {"Mn": {"from": 0.0, "to": 3.5}}}, "without_it_on_the_same_k_points": {"sizes_of_spin_moments_μB": {"Mn": {"from": 0.0, "to": 3.5}}}, "list_of_orders": [{"order": "parallel spins", "energy_meV_per_magnetic_atom": 0}, {"order": "the ground state's order (spins opposed in half of the Mn1–Mn1 pairs at 4.26 Å, all at 6.02 Å and none at 6.14 Å)", "energy_meV_per_magnetic_atom": 1.9}, {"order": "spins opposed in half of the Mn1–Mn1 pairs at 4.26 Å, half at 6.02 Å and none at 6.14 Å", "energy_meV_per_magnetic_atom": 5.8}, {"order": "spins opposed in all of the Mn1–Mn1 pairs at 4.26 Å, none at 6.02 Å and none at 6.14 Å", "energy_meV_per_magnetic_atom": 15.6}]}, "ground_state": {"method": "r²SCAN", "program": "dft", "energy_above_hull_meV_per_atom": 25}, "notes_on_the_results": {"notes": ["By their coarse meshes of k-points, the list's energies can be several meV off.", "Spins are opposed in half of the Mn1–Mn1 pairs at 4.23 Å and in all at 5.98 Å. The spins form alternating (100) layers, 4.2 Å apart.", "This is the lowest state found from 12 collinear starts. The list's distances and energies, per magnetic atom, are from rougher runs with fewer k-points, on the structure relaxed from parallel spins. With the two compared states relaxed and with the full k-points, this state lies 8.2 meV per magnetic atom below parallel spins. The list leaves out further states, from +40 up. The atoms that count as magnetic here are half of the Mn."]}}